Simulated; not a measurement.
{"formula": "Nb2RuPdSn2", "space_group": "I-42d", "property": "Mössbauer parameters", "of": {"nucleus": "99Ru"}, "method": {"name": "r²SCAN", "program": "dft", "known_error": "In our tests its isomer shifts missed 11 measured ones by 0.06 mm/s on average, of a range of 1.9."}, "notes": ["The parameters are for atoms at rest. Velocities are for the γ ray of 89.4 keV. The coupling is eQVzz, for the excited level's tabulated quadrupole moment Q of +231 mb (Stone, IAEA, INDC(NDS)-0833, 2021).", "The isomer shift is against Ru metal, from the density at the nucleus by a straight line that is fitted to the measured shifts of 11 sites. Four of those are complex ions, which we calculated in salts of our own choice. We haven't compared this nucleus's calculated couplings with measured ones.", "Spin–orbit coupling is left out, which can move the gradients at and beside Sn. In our tests it moved some heavy elements' by next to nothing, and Bi's in Bi₂Se₃ by over half.", "The remaining notes are on the crystal's structure and ground state.", "In an intermetallic compound, boride, carbide or silicide of a transition metal, the gap in r²SCAN can be too wide as well as too narrow."], "values": {"sites": {"Ru": {"isomer_shift_mm_per_s": -0.04, "quadrupole_coupling_mm_per_s": 0.1, "Vzz_1e21_V_per_m2": 1.26, "asymmetry": 0, "Vzz_axis": "along c"}}}, "structure": {"cell": {"a": 6.203, "c": 12.373}, "sites": [["Nb", "8d", 0.2377, 0.25, 0.125], ["Ru", "4a", 0, 0, 0], ["Pd", "4b", 0, 0, 0.5], ["Sn", "8d", 0.7477, 0.25, 0.125]], "relaxed_in": "r²SCAN", "starting_structure": "a calculated one from the Open Quantum Materials Database"}, "ground_state": {"method": "r²SCAN", "program": "dft", "energy_above_hull_meV_per_atom": 2, "magnetic_order": "none"}, "notes_on_the_results": {"notes": ["By Löwdin's projections, Ru's d orbitals hold 7.42 electrons, and dxy + dx²−y² − (dxz + dyz)/2 − dz² is +0.03, with z along the axis of Vzz. These counts move charge from anions to cations, so they compare only between sites with like neighbours, and to about 0.03 electron. A positive imbalance makes Vzz more positive, but uneven p orbitals, which aren't counted, often outweigh it."]}, "run_times": {"this_property": ["r²SCAN single point with electric field gradients (12 atoms, 144 k-points): 22 s on 4 vCPUs (AMD EPYC).", "r²SCAN single point (12 atoms, 144 k-points): 25 s on 4 vCPUs (AMD EPYC).", "Together these used 3.1 vCPU-minutes."]}}